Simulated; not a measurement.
{"formula": "MnIrSi", "space_group": "Pnma", "property": "surface energy and work function", "of": {"face": "(0 0 1)", "terminations": ["Mn, with Si at 0.30 Å beneath it as cut", "Mn, with Si at 0.33 Å beneath it as cut"]}, "method": {"name": "r²SCAN on a slab", "program": "dft", "known_error": "In our r²SCAN tests on four faces of Fe and Ni, work functions were 0.25 to 1.0 eV too low, and Fe's mean surface energy matched measurement; other magnets' are untested."}, "notes": ["The slab was started in the crystal's magnetic order, and no other was tried at the face.", "The surface stress is rough: in our test on one face of a metal, it went from 0.8 to 1.9 N/m with the mesh and the thickness.", "The moments are sizes, for each element's outermost atoms, however deep those lie. Each is within a sphere whose radius is about 0.4 of its atom's shortest bond, so a change in that bond at the face changes the value by that alone.", "The cut breaks 25.0 Mn–Ir (2.88 to 2.94 Å), 16.7 Mn–Si (2.67 to 2.69 Å), 8.3 Ir–Si (2.33 to 2.34 Å) and 8.3 Mn–Mn (3.31 Å) bonds per nm², for the two new faces together.", "The slab's two sides differ, so its energy and stress are their means, and any pair of numbers is in the order of the terminations.", "The slab is bare and stoichiometric. A learned potential (PET-OMat) chose its cut and starting positions, from which r²SCAN relaxed it, with its middle held. A reconstruction may have been missed, and no other thickness was tried.", "The values leave out spin–orbit coupling.", "The remaining notes are on the crystal's structure and ground state.", "r²SCAN can give a metal moments that are too large, or that the real one lacks, and can choose the wrong order.", "r²SCAN's large moments on Mn made several metals' volumes over 5% too large in our tests."], "caution": "The crystal's structure or ground state is in some doubt; see the notes after the results.", "values": {"mean_surface_energy_J_per_m2": 2.04, "work_function_eV": [4.24, 4.08], "mean_tensile_surface_stress_averaged_over_directions_N_per_m": 0.4, "outer_atoms_move_out_from_slab_middle_A": [{"Mn": -0.16}, {"Mn": -0.16}], "moment_within_spheres_of_topmost_atoms_μB": [{"Mn": 4.07}, {"Mn": 4.07}], "their_moment_within_spheres_in_the_crystal_μB": [{"Mn": 3.86}, {"Mn": 3.82}]}, "structure": {"cell": {"a": 6.248, "b": 3.835, "c": 7.12}, "sites": [["Mn", "4c", 0.0239, 0.25, 0.1727], ["Ir", "4c", 0.1609, 0.25, 0.5604], ["Si", "4c", 0.2807, 0.25, 0.8717]], "relaxed_in": "r²SCAN", "starting_structure": "a calculated one from the Materials Project", "slab": {"atoms": 48, "thickness_A": 14.2, "surface_cell": {"a": 3.84, "b": 12.5, "gamma": 90.0}}}, "ground_state": {"method": "r²SCAN", "program": "dft", "energy_above_hull_meV_per_atom": 0, "magnetic_order": "antiferromagnetic"}, "notes_on_the_results": {"notes": ["The remaining notes are on the crystal's structure and ground state.", "In its magnetic order, a distortion shifts atoms by up to 0.01 Å, which is averaged out in the structure that is given."]}, "run_times": {"this_property": ["The learned potential PET-OMat, first guess at the structure, which DFT may not use (24 atoms): 12 s on 4 vCPUs (AMD EPYC).", "The learned potential PET-OMat, screening and relaxations of candidate slabs, 3 runs (at most 96 atoms): from 81 s (1 face) to 3.3 min (10 faces) on 16 vCPUs (AMD EPYC), summing to 6.8 min.", "r²SCAN relaxation in a fixed cell, 3 runs (48 atoms, spin-polarised, cell with vacuum): from 87 s (30 k-points, 6 steps) to 3.9 min (40 k-points, 5 steps) on 16 vCPUs (AMD EPYC), summing to 7.1 min.", "r²SCAN single point, 6 runs (spin-polarised): from 64 s (24 atoms, 630 k-points) to 4.3 min (48 atoms, 90 k-points, cell with vacuum) on 16 vCPUs (AMD EPYC), summing to 12 min.", "Together these used 7.1 vCPU-hours.", "These runs were for 3 cuts of its faces together."]}}